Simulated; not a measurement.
{"material": "amorphous Hf₀.₈Si₀.₂O₁.₄₅N₀.₃₆ on 4H-SiC", "family": "amorphous insulators on GaN and silicon carbide", "design": {"channel": "4H-SiC", "host": "Hf", "guest": "Si", "share": 0.2, "nitrogen": 0.2}, "what": "one cell of amorphous Hf₀.₈Si₀.₂O₁.₄₅N₀.₃₆", "formula": "Hf28N12O52Si7", "method": "Quenched from the melt with the learned potential PET-MAD, which also gave the vibrations, and relaxed with its cell in r²SCAN (our DFT code). The gap with vibrations is from one snapshot, so its difference from the gap at rest is noisy. A gap is at Γ. It passes over one filled level for every 20 anions, and up to as many empty ones that are spread over fewer than ten atoms. The optical permittivity is from r²SCAN in VASP.", "check_against_measurements": {"summary": "Barriers for holes were compared with 18 photoemission values from three groups, mostly of simple oxides on GaN. A change of insulator within one group's values was 0.63 eV off, against 1.03 eV for predicting no change, but among the metal oxides alone it was hardly better than predicting no change. Barriers for electrons failed the same check (1.6 eV off, no better than no change), and oxynitrides, the interface's own dipole and the other properties are unchecked.", "properties": {"barrier for holes": {"bar": "missed, with an error in a change of 0.63 eV, where 0.5 was allowed and predicting no change gives 1.03", "least_change_taken_as_resolved": "0.65 eV"}}, "failed": {"barrier for electrons": "an error in a change of 1.63 eV, against a bar of 0.50 and 1.60 for predicting no change"}}, "known_limit": "Against 12 measured cases on GaN and SiC, ten of this method's conduction edges were within about 0.8 eV, as often high as low. MgO's was about 3 eV too low, and that of an oxide of Al and Ti 1.5 eV too high. So a change in the barrier for electrons between insulators was no better than predicting none.", "caveats": ["By our own rule, a cell is partly crystallised if its cations' strongest Bragg peak is over half a perfect crystal's. Glassy ones have 0.15 to 0.4 of it, and some lie between.", "The hybrid's gaps of these glasses can miss those of real films by about 2 eV either way. Silica's is 9.9 eV against a measured 8.9 (Afanas'ev and Stesmans, 2000), and MgO's barriers on GaN are 2.3 eV for holes and 0.1 for electrons, against a measured 1.2 and 2.8 (Supardan and colleagues, 2019)."], "quench_ps": 14.1, "partly_crystallised": false, "density_g_cm3": 7.984, "optical_permittivity_zz": 4.162, "gap_ev": {"r2scan": 3.821, "hse06": 4.763, "dielectric_dependent_pbe0": 5.435, "dielectric_dependent_pbe0_with_vibrations": 5.165}, "cations": {"Hf": {"anions_around": 6.393, "median_bond_angstrom": 2.136}, "Si": {"anions_around": 4.0, "median_bond_angstrom": 1.667}}, "largest_force_left_ev_angstrom": 0.011, "structure_from_learned_potential": {"lattice_angstrom": [[10.899, 0.0, 0.0], [0.0, 10.899, 0.0], [0.0, 0.0, 10.899]], "sites_fractional": [["Hf", 0.4806, 0.8189, 0.5711], ["O", 0.0648, 0.156, 0.9009], ["N", 0.7257, 0.5375, 0.1431], ["O", 0.7476, 0.0148, 0.2012], ["Hf", 0.4624, 0.9363, 0.939], ["Hf", 0.8081, 0.765, 0.4827], ["Si", 0.4041, 0.7354, 0.3292], ["Hf", 0.113, 0.6399, 0.2656], ["O", 0.339, 0.4648, 0.6167], ["N", 0.9072, 0.0059, 0.994], ["O", 0.5348, 0.8629, 0.7695], ["Hf", 0.5628, 0.3006, 0.3168], ["N", 0.8574, 0.0891, 0.7454], ["O", 0.0194, 0.6908, 0.9089], ["N", 0.6654, 0.9886, 0.9408], ["Hf", 0.2615, 0.1678, 0.9087], ["Hf", 0.2416, 0.6212, 0.6472], ["N", 0.5176, 0.4084, 0.9549], ["Hf", 0.6405, 0.701, 0.1382], ["Si", 0.0637, 0.4432, 0.4388], ["O", 0.8807, 0.2362, 0.1073], ["O", 0.1671, 0.3291, 0.4378], ["O", 0.3821, 0.6695, 0.4644], ["O", 0.624, 0.2682, 0.1263], ["Si", 0.8294, 0.5092, 0.5819], ["Hf", 0.0713, 0.5187, 0.9288], ["O", 0.7115, 0.7873, 0.3049], ["O", 0.9497, 0.7463, 0.3602], ["Hf", 0.5548, 0.6719, 0.8133], ["Hf", 0.7379, 0.1372, 0.0519], ["Hf", 0.3547, 0.4471, 0.4387], ["O", 0.4801, 0.8579, 0.3794], ["O", 0.6965, 0.5806, 0.8705], ["O", 0.0637, 0.7951, 0.1584], ["Hf", 0.3859, 0.1005, 0.1928], ["Hf", 0.1318, 0.1499, 0.3757], ["O", 0.8683, 0.8754, 0.6227], ["Hf", 0.237, 0.3928, 0.1455], ["O", 0.653, 0.9029, 0.5355], ["N", 0.592, 0.1008, 0.6868], ["Hf", 0.9711, 0.7604, 0.7546], ["N", 0.9321, 0.4047, 0.5196], ["O", 0.0522, 0.9427, 0.7885], ["O", 0.7805, 0.1938, 0.5535], ["O", 0.2121, 0.0511, 0.0693], ["Si", 0.8489, 0.2825, 0.4552], ["Hf", 0.6972, 0.9599, 0.7334], ["O", 0.4874, 0.6717, 0.2281], ["O", 0.1339, 0.2509, 0.2041], ["N", 0.005, 0.4868, 0.2993], ["O", 0.4242, 0.9321, 0.1302], ["O", 0.3094, 0.8155, 0.9634], ["Hf", 0.0268, 0.1377, 0.0953], ["O", 0.5245, 0.3256, 0.7108], ["O", 0.9121, 0.4447, 0.9421], ["Hf", 0.3885, 0.4078, 0.8152], ["Hf", 0.4342, 0.1738, 0.6235], ["O", 0.0245, 0.0304, 0.2472], ["O", 0.8827, 0.6399, 0.6335], ["O", 0.7457, 0.4264, 0.6662], ["O", 0.4301, 0.2664, 0.4606], ["N", 0.4356, 0.1477, 0.9973], ["O", 0.1043, 0.0449, 0.546], ["O", 0.2671, 0.5162, 0.2864], ["O", 0.2706, 0.0546, 0.3212], ["O", 0.728, 0.2607, 0.9041], ["Hf", 0.2199, 0.9338, 0.6751], ["O", 0.766, 0.5772, 0.456], ["Hf", 0.729, 0.4425, 0.9762], ["Hf", 0.918, 0.048, 0.5626], ["O", 0.8086, 0.8263, 0.8403], ["Hf", 0.9067, 0.8839, 0.2331], ["N", 0.7516, 0.3257, 0.3463], ["Hf", 0.6461, 0.9613, 0.3501], ["O", 0.3321, 0.7849, 0.6759], ["O", 0.1433, 0.563, 0.4857], ["O", 0.5194, 0.4639, 0.3718], ["Hf", 0.8169, 0.4907, 0.2958], ["O", 0.3062, 0.2367, 0.7425], ["O", 0.1424, 0.5579, 0.0983], ["Si", 0.9662, 0.0512, 0.8507], ["O", 0.3116, 0.005, 0.8226], ["O", 0.1149, 0.7742, 0.6394], ["O", 0.2693, 0.7677, 0.271], ["N", 0.243, 0.3603, 0.9581], ["O", 0.3682, 0.9991, 0.5785], ["O", 0.8002, 0.8048, 0.0868], ["N", 0.4034, 0.3028, 0.1868], ["Hf", 0.698, 0.2535, 0.7233], ["O", 0.5368, 0.105, 0.3074], ["O", 0.5917, 0.6871, 0.6314], ["Hf", 0.2343, 0.8682, 0.1084], ["O", 0.557, 0.7616, 0.9839], ["O", 0.9528, 0.1818, 0.4185], ["Si", 0.4893, 0.2909, 0.0486], ["O", 0.8384, 0.9545, 0.4093], ["O", 0.1346, 0.5342, 0.7582], ["Si", 0.7908, 0.898, 0.9702], ["O", 0.391, 0.5912, 0.803]]}, "structure_after_r2scan": {"lattice_angstrom": [[10.684, 0.07, -0.127], [0.07, 10.992, -0.006], [-0.127, -0.006, 10.972]], "sites_fractional": [["Hf", 0.4742, 0.8422, 0.5653], ["O", 0.0579, 0.152, 0.9003], ["N", 0.734, 0.5386, 0.1443], ["O", 0.7468, 0.0133, 0.1981], ["Hf", 0.457, 0.9374, 0.9377], ["Hf", 0.7825, 0.7612, 0.4916], ["Si", 0.4047, 0.7327, 0.3318], ["Hf", 0.1093, 0.6434, 0.263], ["O", 0.349, 0.4653, 0.6106], ["N", 0.9021, 0.0022, 0.99], ["O", 0.5296, 0.8701, 0.7642], ["Hf", 0.5677, 0.3011, 0.3159], ["N", 0.8511, 0.0885, 0.742], ["O", 0.0219, 0.6718, 0.8921], ["N", 0.6569, 0.9893, 0.941], ["Hf", 0.2554, 0.1777, 0.9114], ["Hf", 0.2546, 0.6235, 0.6467], ["N", 0.5059, 0.4159, 0.9595], ["Hf", 0.6379, 0.6968, 0.135], ["Si", 0.073, 0.4363, 0.4395], ["O", 0.875, 0.2327, 0.1059], ["O", 0.1762, 0.32, 0.4385], ["O", 0.3901, 0.6755, 0.4693], ["O", 0.6213, 0.2775, 0.1255], ["Si", 0.8348, 0.5065, 0.5796], ["Hf", 0.0826, 0.5046, 0.9312], ["O", 0.7034, 0.7857, 0.3026], ["O", 0.944, 0.726, 0.3464], ["Hf", 0.5897, 0.6856, 0.804], ["Hf", 0.7261, 0.1373, 0.0519], ["Hf", 0.361, 0.4429, 0.4376], ["O", 0.4751, 0.8607, 0.375], ["O", 0.7081, 0.5708, 0.874], ["O", 0.0621, 0.7969, 0.1538], ["Hf", 0.3784, 0.1058, 0.1904], ["Hf", 0.1325, 0.1371, 0.3767], ["O", 0.8566, 0.874, 0.6232], ["Hf", 0.2147, 0.3911, 0.1661], ["O", 0.6424, 0.9388, 0.5274], ["N", 0.586, 0.1098, 0.6944], ["Hf", 0.9637, 0.7604, 0.7547], ["N", 0.9383, 0.4017, 0.5167], ["O", 0.0461, 0.9384, 0.7903], ["O", 0.7768, 0.1976, 0.5496], ["O", 0.21, 0.0519, 0.0688], ["Si", 0.851, 0.2815, 0.4536], ["Hf", 0.6907, 0.9647, 0.7291], ["O", 0.4855, 0.6716, 0.2279], ["O", 0.13, 0.2347, 0.2149], ["N", 0.0216, 0.4727, 0.2944], ["O", 0.429, 0.9373, 0.1293], ["O", 0.3029, 0.8201, 0.9664], ["Hf", 0.0224, 0.1314, 0.0957], ["O", 0.5255, 0.3322, 0.712], ["O", 0.9185, 0.4332, 0.9417], ["Hf", 0.3904, 0.4236, 0.8079], ["Hf", 0.4288, 0.1841, 0.6296], ["O", 0.0207, 0.0235, 0.2476], ["O", 0.8867, 0.6353, 0.6342], ["O", 0.7507, 0.4262, 0.6631], ["O", 0.4388, 0.2652, 0.463], ["N", 0.4323, 0.1546, 0.0021], ["O", 0.0979, 0.0339, 0.5491], ["O", 0.2692, 0.5223, 0.2921], ["O", 0.27, 0.0398, 0.3176], ["O", 0.7233, 0.2593, 0.9048], ["Hf", 0.2129, 0.9325, 0.6802], ["O", 0.7671, 0.5734, 0.456], ["Hf", 0.7359, 0.4355, 0.9832], ["Hf", 0.9085, 0.0439, 0.5579], ["O", 0.794, 0.8196, 0.8421], ["Hf", 0.9037, 0.8753, 0.2352], ["N", 0.7591, 0.3294, 0.3398], ["Hf", 0.6408, 0.9624, 0.341], ["O", 0.3325, 0.7917, 0.6674], ["O", 0.1465, 0.5546, 0.4963], ["O", 0.527, 0.4628, 0.3738], ["Hf", 0.828, 0.4933, 0.2977], ["O", 0.3036, 0.2514, 0.752], ["O", 0.1349, 0.5594, 0.0992], ["Si", 0.9599, 0.0487, 0.8503], ["O", 0.3061, 0.0112, 0.8224], ["O", 0.1138, 0.7643, 0.6502], ["O", 0.2656, 0.7656, 0.2745], ["N", 0.2181, 0.3511, 0.9823], ["O", 0.3623, 0.0058, 0.5815], ["O", 0.7951, 0.8039, 0.0863], ["N", 0.3958, 0.3062, 0.1927], ["Hf", 0.7012, 0.2557, 0.7237], ["O", 0.5361, 0.1102, 0.3014], ["O", 0.6335, 0.7272, 0.6135], ["Hf", 0.2343, 0.8717, 0.1134], ["O", 0.5585, 0.7593, 0.9751], ["O", 0.952, 0.1752, 0.4206], ["Si", 0.4782, 0.3005, 0.0531], ["O", 0.8387, 0.9417, 0.4083], ["O", 0.2015, 0.5227, 0.7863], ["Si", 0.783, 0.8967, 0.9705], ["O", 0.4347, 0.6016, 0.7716]]}, "run_times": ["r²SCAN and HSE06 on the channel's crystal in our DFT code (8 atoms): 8 s on 16 vCPUs (Intel Xeon).", "melt, quench and vibrations of the glass with PET-MAD, 6 runs (99 atoms): 924 to 2,653 s each on 4 vCPUs (AMD EPYC, Intel Xeon).", "r²SCAN relaxation of the glass in our DFT code, 6 runs (99 atoms): 152 to 981 s each on 16 vCPUs (AMD EPYC, Intel Xeon).", "levels of the glass in our DFT code, once with HSE06 and twice with dielectric-dependent PBE0, 6 runs (99 atoms): 371 to 793 s each on 16 vCPUs (AMD EPYC, Intel Xeon).", "melt and quench of the insulator on the channel with PET-MAD, 10 runs (278 atoms): 1,328 to 3,536 s each on 16 vCPUs (AMD EPYC).", "r²SCAN relaxation of the stack in our DFT code, 10 runs (374 atoms): 224 to 483 s each on 16 vCPUs (AMD EPYC, Intel Xeon)."]}